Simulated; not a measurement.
{"series": "Crystals in Pm-3m with 1 Pb and 3 X in the primitive cell: Hall coefficients", "what_changes": "the element X, and at times its site or the structure's type", "about": "These values are gathered from the members' own records, and the series may have further members that aren't given here. A pair of members is compared in the methods that have both. The methods disagree on it if two put it in opposite orders, each by more than any stated margin, and it's otherwise too close to tell if one is within that margin. Signs are counted likewise. A percentage is null where the mean size is within the margin. Agreement between methods doesn't show that they're right.", "quantities": [{"quantity": "the mean weak-field Hall coefficient at 295 K, for equal mean free paths, in 1e-10 m³/C", "methods_and_checks": ["Plane-wave PAW DFT, on perfect crystals at zero pressure, some of which may really be disordered, or stable only at another pressure or temperature. The main method is r²SCAN. Every method takes the main one's 0 K lattice. The transport is semiclassical, and the scattering isn't calculated: all states are assumed to have equal paths. The mean is a third of the Hall tensor's trace, and is negative for electrons. Our Hall coefficients missed their lab check, which was fixed beforehand for equal paths. In 15 nonmagnetic compounds at room temperature, two of them silicides and none an aluminide, the main method's differed from the measured ones by a median 59%, with one sign wrong, and 5 of 14 elements' signs were wrong too. For equal times the compounds' differed by 57%, with no sign wrong. With the phonons' own scattering they differed by 39%, with no sign wrong, in the 14 that gave a value. Most of the measurements are of films or were read off figures, and three doubtful ones were left out. Other studies of three of our worst misses, which we looked for only afterwards, differ from those used by up to tenfold and lie nearer to ours, so these figures may overstate our errors up to twofold."], "members": [{"member": "Ca3Pb (Pm-3m)", "note": "In r²SCAN, LAK and r²SCAN with spin–orbit coupling its Fermi surface is small, so a slight shift of its bands or slight doping could change these values greatly. It has a gap, or nearly one, in HSE06, so it may be no metal. A hybrid's coarse mesh can open a false gap. Its lattice has imaginary harmonic phonons at 295 K in r²SCAN, PBEsol and RPBE, of up to 6.6i meV. Whether the real crystal keeps this structure wasn't calculated. In r²SCAN its bands' parts of the mean Hall coefficient for equal paths nearly cancel, so unequal scattering could change even its sign. There's no value in HSE06.", "r²SCAN": -176.0, "PBEsol": 25.7, "LAK": -108.0, "r²SCAN with spin–orbit coupling": -15.3}, {"member": "Pd3Pb (Pm-3m)", "r²SCAN": 59.1, "PBEsol": 60.1, "LAK": 43.2, "HSE06": 46.5, "r²SCAN with spin–orbit coupling": 81.8}], "agreement": {"margin": 0.05, "all methods": {"on_each_member's_sign": {"agree": 1, "disagree": 1}, "on_each_pair's_order": {"agree": 1, "disagree": 0}}, "PBEsol against r²SCAN": {"on_each_member's_sign": {"agree": 1, "disagree": 1}, "on_each_pair's_order": {"agree": 1, "disagree": 0}, "mean_difference": 101.0, "mean_absolute_difference_as_percent_of_the_mean_size": 86.2, "mean_absolute_difference_in_changes_between_members_as_percent_of_their_mean_size": 85.4}, "LAK against r²SCAN": {"on_each_member's_sign": {"agree": 2, "disagree": 0}, "on_each_pair's_order": {"agree": 1, "disagree": 0}, "mean_difference": 26.1, "mean_absolute_difference_as_percent_of_the_mean_size": 35.7, "mean_absolute_difference_in_changes_between_members_as_percent_of_their_mean_size": 35.7}, "r²SCAN with spin–orbit coupling against r²SCAN": {"on_each_member's_sign": {"agree": 2, "disagree": 0}, "on_each_pair's_order": {"agree": 1, "disagree": 0}, "mean_difference": 91.7, "mean_absolute_difference_as_percent_of_the_mean_size": 78.0, "mean_absolute_difference_in_changes_between_members_as_percent_of_their_mean_size": 58.7}}}, {"quantity": "the mean weak-field Hall coefficient at 295 K, for equal relaxation times, in 1e-10 m³/C", "methods_and_checks": ["Plane-wave PAW DFT, on perfect crystals at zero pressure, some of which may really be disordered, or stable only at another pressure or temperature. The main method is r²SCAN. Every method takes the main one's 0 K lattice. The transport is semiclassical, and the scattering isn't calculated: all states are assumed to have equal times. The mean is a third of the Hall tensor's trace, and is negative for electrons. Our Hall coefficients missed their lab check, which was fixed beforehand for equal paths. In 15 nonmagnetic compounds at room temperature, two of them silicides and none an aluminide, the main method's differed from the measured ones by a median 59%, with one sign wrong, and 5 of 14 elements' signs were wrong too. For equal times the compounds' differed by 57%, with no sign wrong. With the phonons' own scattering they differed by 39%, with no sign wrong, in the 14 that gave a value. Most of the measurements are of films or were read off figures, and three doubtful ones were left out. Other studies of three of our worst misses, which we looked for only afterwards, differ from those used by up to tenfold and lie nearer to ours, so these figures may overstate our errors up to twofold."], "members": [{"member": "Ca3Pb (Pm-3m)", "note": "In r²SCAN, LAK and r²SCAN with spin–orbit coupling its Fermi surface is small, so a slight shift of its bands or slight doping could change these values greatly. It has a gap, or nearly one, in HSE06, so it may be no metal. A hybrid's coarse mesh can open a false gap. Its lattice has imaginary harmonic phonons at 295 K in r²SCAN, PBEsol and RPBE, of up to 6.6i meV. Whether the real crystal keeps this structure wasn't calculated. In r²SCAN its bands' parts of the mean Hall coefficient for equal paths nearly cancel, so unequal scattering could change even its sign. There's no value in HSE06.", "r²SCAN": -579.0, "PBEsol": -70.1, "LAK": -281.0, "r²SCAN with spin–orbit coupling": -48.3}, {"member": "Pd3Pb (Pm-3m)", "r²SCAN": 45.7, "PBEsol": 53.3, "LAK": 29.0, "HSE06": 28.3, "r²SCAN with spin–orbit coupling": 85.7}], "agreement": {"margin": 0.05, "all methods": {"on_each_member's_sign": {"agree": 2, "disagree": 0}, "on_each_pair's_order": {"agree": 1, "disagree": 0}}, "PBEsol against r²SCAN": {"on_each_member's_sign": {"agree": 2, "disagree": 0}, "on_each_pair's_order": {"agree": 1, "disagree": 0}, "mean_difference": 258.0, "mean_absolute_difference_as_percent_of_the_mean_size": 82.7, "mean_absolute_difference_in_changes_between_members_as_percent_of_their_mean_size": 80.2}, "LAK against r²SCAN": {"on_each_member's_sign": {"agree": 2, "disagree": 0}, "on_each_pair's_order": {"agree": 1, "disagree": 0}, "mean_difference": 141.0, "mean_absolute_difference_as_percent_of_the_mean_size": 50.4, "mean_absolute_difference_in_changes_between_members_as_percent_of_their_mean_size": 50.4}, "r²SCAN with spin–orbit coupling against r²SCAN": {"on_each_member's_sign": {"agree": 2, "disagree": 0}, "on_each_pair's_order": {"agree": 1, "disagree": 0}, "mean_difference": 285.0, "mean_absolute_difference_as_percent_of_the_mean_size": 91.4, "mean_absolute_difference_in_changes_between_members_as_percent_of_their_mean_size": 78.5}}}, {"quantity": "the transverse magnetoresistance at 295 K, in 10 T and for a path of 10 nm, in %", "methods_and_checks": ["Plane-wave PAW DFT, on perfect crystals at zero pressure, some of which may really be disordered, or stable only at another pressure or temperature. The main method is r²SCAN. Every method takes the main one's 0 K lattice. The transport is semiclassical, and the scattering isn't calculated: all states are assumed to have equal paths. It's a mean over three axes at right angles, and has no lab check."], "members": [{"member": "Ca3Pb (Pm-3m)", "note": "In r²SCAN, LAK and r²SCAN with spin–orbit coupling its Fermi surface is small, so a slight shift of its bands or slight doping could change these values greatly. It has a gap, or nearly one, in HSE06, so it may be no metal. A hybrid's coarse mesh can open a false gap. Its lattice has imaginary harmonic phonons at 295 K in r²SCAN, PBEsol and RPBE, of up to 6.6i meV. Whether the real crystal keeps this structure wasn't calculated. There's no value in HSE06.", "r²SCAN": 9.9, "PBEsol": 5.2, "LAK": 8.3, "r²SCAN with spin–orbit coupling": 4.0}, {"member": "Pd3Pb (Pm-3m)", "r²SCAN": 3.4, "PBEsol": 3.8, "LAK": 2.8, "HSE06": 2.6, "r²SCAN with spin–orbit coupling": 2.6}], "agreement": {"margin": 0.01, "all methods": {"on_each_member's_sign": {"agree": 2, "disagree": 0}, "on_each_pair's_order": {"agree": 1, "disagree": 0}}, "PBEsol against r²SCAN": {"on_each_member's_sign": {"agree": 2, "disagree": 0}, "on_each_pair's_order": {"agree": 1, "disagree": 0}, "mean_difference": -2.15, "mean_absolute_difference_as_percent_of_the_mean_size": 38.3, "mean_absolute_difference_in_changes_between_members_as_percent_of_their_mean_size": 78.5}, "LAK against r²SCAN": {"on_each_member's_sign": {"agree": 2, "disagree": 0}, "on_each_pair's_order": {"agree": 1, "disagree": 0}, "mean_difference": -1.1, "mean_absolute_difference_as_percent_of_the_mean_size": 16.5, "mean_absolute_difference_in_changes_between_members_as_percent_of_their_mean_size": 15.4}, "r²SCAN with spin–orbit coupling against r²SCAN": {"on_each_member's_sign": {"agree": 2, "disagree": 0}, "on_each_pair's_order": {"agree": 1, "disagree": 0}, "mean_difference": -3.35, "mean_absolute_difference_as_percent_of_the_mean_size": 50.4, "mean_absolute_difference_in_changes_between_members_as_percent_of_their_mean_size": 78.5}}}]}